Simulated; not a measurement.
{"formula": "AlP", "space_group": "P4_2/mnm", "property": "Bader charges", "method": {"name": "r²SCAN, with Bader's analysis of the density", "program": "our DFT code", "known_error": "In our tests on over 100 crystals, our DFT code's and VASP's mean charges of an element differed by 0.01 e in the median, and by about 0.3 e at most, in perchlorates, where our DFT code's match a calculation with all the electrons."}, "notes": ["A Bader charge is not an oxidation state: in a salt it's usually smaller, and in an alloy it also counts how the atoms share the space.", "Our own script averages the atoms' charges, and gives any maximum of the density on a bond between two like atoms of a non-metal or metalloid to those atoms.", "The remaining notes are on the crystal's structure and ground state.", "The gap in r²SCAN is typically 20 to 30% too narrow, by our tests."], "structure": {"cell": {"a": 6.643, "c": 3.898}, "sites": [["Al", "4f", 0.1721, 0.1721, 0], ["P", "4g", 0.1872, 0.8128, 0]], "relaxed_in": "r²SCAN", "starting_structure": "a calculated one from the Alexandria database"}, "values": {"mean_charges_e": {"Al": 2.19, "P": -2.19}, "mean_basin_volumes_Å3": {"Al": 6.4, "P": 36.6}}, "ground_state": {"method": "r²SCAN", "program": "our DFT code", "energy_above_hull_meV_per_atom": 72, "magnetic_order": "none"}, "notes_on_the_results": {"notes": ["The remaining notes are on the crystal's structure and ground state.", "The crystal lies 72 meV per atom above another structure of this formula, a measured one (COD 9008831) in space group F-43m."]}, "run_times": {"this_property": ["Our DFT code, r²SCAN single point with Bader charges (8 atoms, 216 k-points): 15 s on 4 vCPUs (AMD EPYC)."]}}